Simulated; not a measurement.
{"formula": "HgFe2Cl8", "space_group": "C2/m", "property": "orbital make-up of the electronic states", "method": {"name": "r²SCAN+U+rVV10 (U = 2.5 eV on Fe), with Löwdin's projections of the states", "program": "our DFT code", "known_error": "In our tests on eleven compounds of Cr to Ni, VASP's U, which acts on other orbitals than our DFT code's, gave the d states 1 to 9 points more of the valence edge, in one made the lowest empty state another band's, and moved the d states' centre up by up to 0.4 eV and the anion's p down by up to 0.6 in the five where those were compared, while another choice of orbitals often changes a share by 10 to 60% of itself."}, "notes": ["Our DFT code projects the states on free atoms' orbitals, made orthogonal by Löwdin's method, and our own script averages over energy, so counts and shares are approximate.", "A shell's centre is the mean energy of the middle 80% of its filled states, over all its element's atoms, and its marks are the means around their 10% and 90% points. Its count includes its share of the bonds, so a formally empty shell has one too.", "Energies are from the valence-band top, and states are counted down to −12 eV, or −17 for Hg 5d and Cl 3p. A shell may have gaps between its marks, so its centre is a mean and needn't be a level. Weight in a distant band can pull a mark far out, and the centre too.", "The U lowers the filled states of the shell that it acts on and raises the empty ones, so these figures depend on its size.", "The shares of the highest filled and the lowest empty state are means over any states that are degenerate with them. Those within 0.3 eV can differ, since a flatter band nearby can outweigh that state.", "The rest of the states lies in shells that aren't named, such as most elements' outer s, or in no orbital, as between the atoms. Most metals' empty p shells aren't projected on, so their neighbours' counts and shares take in part of that weight.", "These states are calculated without spin–orbit coupling, which would split Hg 5d.", "The remaining notes are on the crystal's structure and ground state.", "In our tests on five chlorides and bromides, the gap in r²SCAN with a U was up to 1.5 eV too narrow.", "r²SCAN+U+rVV10 can choose the wrong magnetic order, or give one to a crystal that really has none."], "caution": "The crystal's structure or ground state is in some doubt; see the notes after the results.", "values": {"filled_shells": {"Hg 5d": {"electrons_per_atom": 10.0, "centre_eV": -5.19, "lower_mark_eV": -5.5, "upper_mark_eV": -3.4}, "Fe 3d": {"electrons_per_atom": 5.8, "centre_eV": -5.31, "lower_mark_eV": -6.2, "upper_mark_eV": -1.4}, "Cl 3p": {"electrons_per_atom": 5.5, "centre_eV": -1.58, "lower_mark_eV": -3.7, "upper_mark_eV": -0.3}}, "shares_within_0.3_eV_of_the_valence_band_top_percent": {"Cl 3p": 90, "Hg 5d": 6, "Fe 3d": 4, "the rest": 1}, "shares_within_0.3_eV_of_the_conduction_band_bottom_percent": {"Fe 3d": 78, "Cl 3p": 16, "the rest": 6}, "shares_of_the_highest_filled_state_percent": {"Cl 3p": 91, "Fe 3d": 5, "Hg 5d": 4}, "shares_of_the_lowest_empty_state_percent": {"Fe 3d": 75, "Cl 3p": 8, "the rest": 16}}, "structure": {"cell": {"a": 12.952, "b": 7.408, "c": 6.155, "beta": 95.43}, "sites": [["Hg", "2a", 0, 0, 0], ["Fe", "4i", 0.181, 0, 0.6303], ["Cl", "4i", 0.1769, 0, 0.2674], ["Cl", "4i", 0.3417, 0, 0.7554], ["Cl", "8j", 0.0918, 0.2348, 0.7483]], "relaxed_in": "r²SCAN+U+rVV10 (U = 2.5 eV on Fe)", "starting_structure": "a calculated one from the Alexandria database"}, "ground_state": {"method": "r²SCAN+U+rVV10", "program": "our DFT code", "energy_above_hull_meV_per_atom": 71, "magnetic_order": "antiferromagnetic"}, "notes_on_the_results": {"notes": ["The remaining notes are on the crystal's structure and ground state.", "The crystal's relaxation moved far from the starting structure."]}, "run_times": {"this_property": ["Our DFT code, r²SCAN+U+rVV10 single point with density of states (22 atoms, 4×4×4 k-mesh, 9×9×9 k-mesh for the density of states, spin-polarised): 1.8 min on 16 vCPUs (AMD EPYC)."]}}